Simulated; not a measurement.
{"formula": "ZnCrTeO6", "space_group": "P-31c", "property": "dielectric response", "method": {"name": "r²SCAN finite displacements for the vibrations and the Born charges, by forces and Berry phases, and HSE06 perturbation theory for the electronic permittivity, at 0 K, in its magnetic order and averaged over that order's domains", "program": "dft", "known_error": "In our tests of this method on magnetic insulators in which HSE06 gave a value, most of them with a U, the electronic permittivity was typically 5% from the measured one (12 crystals, whose mean errors reached 10%), and the static one typically 7% (15, many measured at room temperature, whose mean errors reached 21%)."}, "notes": ["Perturbation theory here doesn't take r²SCAN with spin, so the electronic permittivity is HSE06's, on the same structure.", "The indices and the reflectance, at normal incidence, hold well below the gap and above the vibrations, and the polarisability is by Clausius and Mossotti's relation. A single permittivity is a mean over directions, and the single index and the reflectance follow from the mean electronic permittivity. The principal indices are listed lowest first, and the birefringence is their spread.", "Tensors have x along a and y in the plane of a and b, and a Born tensor is that of the atom at its site's listed position, with a row for each direction of the field.", "The listed frequencies are harmonic, at Γ and transverse, with each degenerate set given once. Stability away from Γ wasn't calculated.", "The values leave out spin–orbit coupling.", "The remaining notes are on the crystal's structure and ground state.", "r²SCAN can choose the wrong magnetic order, or give one to a crystal that really has none."], "caution": "Some of these results are doubtful; see the notes after them.", "structure": {"cell": {"a": 5.012, "c": 8.952}, "sites": [["Zn", "2b", 0, 0, 0], ["Cr", "2c", "1/3", "2/3", 0.25], ["Te", "2d", "2/3", "1/3", 0.25], ["O", "12i", 0.0026, 0.3572, 0.134]], "relaxed_in": "r²SCAN", "starting_structure": "a calculated one from the Alexandria database"}, "values": {"static_permittivity": 15.3, "electronic_permittivity": 4.79, "ionic_permittivity": 10.5, "refractive_index": 2.19, "principal_refractive_indices": [1.953, 2.298, 2.298], "birefringence": 0.345, "reflectance_below_the_gap": 0.139, "electronic_polarisability_Å3_per_formula_unit": 13.0, "static_permittivity_tensor": [[16.7, 0, 0], [0, 16.7, 0], [0, 0, 12.6]], "electronic_permittivity_tensor": [[5.28, 0, 0], [0, 5.28, 0], [0, 0, 3.81]], "born_charges_e": [{"site": "Zn", "mean": 2.79, "tensor": [[2.57, 0.16, 0], [-0.16, 2.57, 0], [0, 0, 3.21]]}, {"site": "Cr", "mean": 4.23, "tensor": [[4.86, 0, 0], [0, 4.86, 0], [0, 0, 2.95]]}, {"site": "Te", "mean": 5.2, "tensor": [[6.39, 0, 0], [0, 6.39, 0], [0, 0, 2.82]]}, {"site": "O", "mean": -2.04, "tensor": [[-2.42, -0.59, -0.11], [-0.6, -2.19, -0.62], [0.05, -0.65, -1.5]]}], "infrared_active_frequencies_cm-1": [129, 139, 151, 178, 237, 292, 328, 390, 486, 519, 548, 598, 614, 683], "permittivity_that_each_adds": [0.07, 2.32, 1.75, 0.06, 0.48, 0.0, 2.49, 0.09, 1.99, 0.61, 0.23, 0.06, 0.31, 0.07], "other_optical_frequencies_cm-1": [76, 140, 177, 184, 290, 327, 350, 364, 397, 401, 489, 514, 549, 580, 625, 630, 661, 671, 682, 719], "highest_polar_longitudinal_frequency_cm-1": 734}, "ground_state": {"method": "r²SCAN", "program": "dft", "energy_above_hull_meV_per_atom": 62, "magnetic_order": "ferromagnetic"}, "notes_on_the_results": {"notes": ["Of the 10.5 that the ions add to the mean permittivity, 2.49 comes from the vibration at 328 cm⁻¹ (kinetic energy 77% O and 23% Te), 2.32 from that at 139 cm⁻¹ (77% Zn, 12% O and 11% Te) and 1.99 from that at 486 cm⁻¹ (85% O and 13% Cr). The polar vibrations' mean frequency, weighted by what each adds and taken over inverse squares, is 207 cm⁻¹.", "The lowest optical vibration's kinetic energy is 49% Te, 32% O and 19% Cr, and the highest one's 74% O, 15% Cr and 11% Te.", "Where the gap without exact exchange is narrow or closed, as it is here, HSE06's electronic permittivity can be far off.", "The structure's symmetry forbids piezoelectricity.", "For comparison, the crystal was relaxed again and calculated wholly in PBEsol, with a U of 2.8 eV on Cr. Its volume there is the same. Its gap on the k-mesh is then 0.42 eV. That gives a mean electronic permittivity of 7.58 and a static one of 18.4, with the lowest vibration at 74 cm⁻¹. That relaxation, and any run in PBEsol with phonons or Berry phases, count in this record's times, but not in its values.", "The remaining notes are on the crystal's structure and ground state.", "A distortion to a lower symmetry strains the crystal by up to 1.3% and shifts atoms by up to 0.08 Å, which is averaged out in the structure that is given.", "Without a U, the gap in r²SCAN of a compound with moments on an open d shell can be several times too narrow."]}, "run_times": {"this_property": ["r²SCAN finite-difference Γ-point phonons with their ground state (18 atoms, 180 k-points, spin-polarised): 9.5 min on 16 vCPUs (AMD EPYC).", "r²SCAN single point with Berry-phase polarisation, 30 runs (18 atoms, 320 k-points, spin-polarised): 22 to 65 s each on 16 vCPUs (AMD EPYC), summing to 25 min.", "HSE06 single point (18 atoms, 48 k-points, spin-polarised): 49 s on 16 vCPUs (AMD EPYC).", "HSE06 DFPT permittivity and Born charges with their ground state (18 atoms, 48 k-points, further k-points of its own for the field's response, spin-polarised): 5.3 min on 32 vCPUs (AMD EPYC).", "PBEsol+U single point, 10 runs (18 atoms, spin-polarised): from 9 s (30 k-points, light settings) to 24 s (48 k-points) on 4 vCPUs (AMD EPYC), summing to 2.5 min.", "PBEsol+U single point (18 atoms, 240 k-points, spin-polarised): 18 s on 16 vCPUs (AMD EPYC).", "PBEsol+U search for the lowest filling of the orbitals, 2 runs (18 atoms, 18 k-points, spin-polarised, light settings): 8 to 82 s each on 4 vCPUs (AMD EPYC).", "PBEsol+U relaxation, 2 runs (18 atoms, spin-polarised): 16 s (180 k-points, 2 steps) and 19 s (108 k-points, 9 steps) on 16 vCPUs (AMD EPYC).", "PBEsol+U single point with band energies, 3 runs (18 atoms, 180 k-points, spin-polarised): from 13 s (bands at 15 k-points) to 27 s (bands at 175 k-points) on 16 vCPUs (AMD EPYC), summing to 63 s.", "PBEsol+U DFPT Γ-point phonons, permittivity and Born charges with their ground state (18 atoms, 180 k-points, further k-points of its own for the field's response, spin-polarised): 4.0 min on 16 vCPUs (AMD EPYC).", "Together these used 14 vCPU-hours."]}}